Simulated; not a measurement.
{"fragment": "CH3NHCH", "formula": "C2H5N", "face": "MnP-type RhSi(011)", "about": "Part of a network of reactions for the thermal atomic layer deposition of RhSi on itself. The slab was cut from the crystal at rev-vdW-DF2's lattice (a = 5.570, b = 3.107, c = 6.393 Å), and is 7.0 Å thick, with its lowest 50% of atoms held and Si outermost. In rev-vdW-DF2 it had the lowest surface energy of 38 endings of 9 low-index faces that aren't polar, each in its smallest cell, at chemical potentials midway between those of the film's equilibria with its two neighbouring solids. In rev-vdW-DF2's tests of this slab with Cl, CO and an adatom, a finer k-mesh than the energies' moved an energy of adsorption by up to 0.02 eV (1.2%), and more held layers by 0.05 eV (3.8%), where the percentages are of those energies' mean size. The film is taken to be this form of the crystal, though it may grow in another, or be amorphous.", "method": "Plane-wave PAW DFT. rev-vdW-DF2 made the structures and vibrations, from starts that learned potentials proposed, and r²SCAN+rVV10, optB88-vdW and RPBE are single points on those structures. optB88-vdW is close kin to rev-vdW-DF2, so their agreement shows little, and RPBE has no dispersion, so it binds large fragments too weakly. A star marks what is adsorbed. Each fragment is alone in its cell on a clean face, where a film that grows is crowded and rough. Energies are electronic, with no zero-point energy unless they say so. The slab is Rh48Si48, with its lowest 48 atoms held, in a cell of 1.58 nm² by 25 Å, with a dipole correction. Its k-mesh is 2×2 shifted for structures and 2×2 shifted for energies, which are extrapolated from a Gaussian smearing of 0.2 eV. Each energy had a search for lower electronic states. rev-vdW-DF2's also tested for a magnet, and the other methods have spin only where it found one. Free molecules and solids were relaxed in rev-vdW-DF2 too, in cells and meshes of their own, and each method has one cutoff for them and the slab. Atoms count as bonded within 1.22 times the sum of their covalent radii plus 0.1 Å, and hollows of different stacking aren't told apart. Wavenumbers are with the slab held still, so by the reduced mass the stretch of a bond to one of its atoms is too low, by up to about half where that atom is much the lighter.", "search": "The learned potential PET-MAD relaxed 112 starts, which were made by docking it at random sites. It then tried 64 changes to the lowest. Another learned potential relaxed 144 more starts. DFT relaxed 5 of the proposed structures.", "known_errors": ["Against 9 binding energies of H, O and small molecules on Ru, Rh and Ir, derived from measurements, the mean absolute error was 0.33 eV (29% of the mean size) in rev-vdW-DF2, 0.49 (43%) in r²SCAN+rVV10, 0.33 (29%) in optB88-vdW and 0.29 (25%) in RPBE. In rev-vdW-DF2, all of them were too strong. RPBE's error is mostly that of NH₃ and two alkanes, which it binds too weakly or not at all. In rev-vdW-DF2, 7 differences between them of over 0.2 eV (0.61 on average) were 25% off, and 100% had the right sign. So rev-vdW-DF2 missed our pass mark (0.2 eV and 25%, with differences under 50% off and 85% right in sign). Trends between faces are barely tested. No measured case had a halogen, a precursor or a large ligand, or was on Mo or a compound.", "A random 75 early fragments were searched again, about three times as hard and from another seed. In rev-vdW-DF2 that found a state over 0.1 eV lower (3% of a mean formation energy) in 6 of them, by at most 0.8 eV. The larger ones among them had had about 50 to 65 starts on PET-MAD, where later ones have 112."], "formation_energy_eV": {"reaction": "2 CH4(g) + NH3(g) → CH3NHCH* + 3 H2(g)", "rev-vdW-DF2": 1.77, "r²SCAN+rVV10": 1.99, "optB88-vdW": 1.72, "RPBE": 2.7, "range": "0.98 eV, 48% of their mean size (0.27 eV without RPBE)", "signs": "agree"}, "in_rev-vdW-DF2": {"bonded": "C to 1 Si", "bonds_to_the_slab_Å": {"C1–Si(s)": [1.87]}, "own_bonds_Å": {"C1–H2": 1.1, "C1–N3": 1.32, "N3–H4": 1.03, "N3–C5": 1.45, "C5–H6": 1.1, "C5–H7": 1.1, "C5–H8": 1.1}, "bader_charge_e": -0.32, "bader_charges_e": {"C1": -0.1, "H2": 0.06, "N3": -1.12, "H4": 0.39, "C5": 0.34, "H6": 0.03, "H7": 0.04, "H8": 0.03}, "work_function_eV": {"clean": 4.84, "with_it": 4.22}, "largest_move_of_a_slab_atom_Å": 0.16, "poses_and_their_eV_above_it_on_the_structures_mesh": [["C to 1 Si", 0.0], ["C to 1 Si", 0.03], ["C to 1 Rh and 1 Si; N to 1 Si", 0.07], ["C to 1 Rh and 1 Si; N to 1 Si", 0.08], ["C to 1 Rh and 1 Si", 0.09]], "structure_Å": "C1 0.00 0.00 1.75; H2 -0.79 -0.48 2.33; N3 1.22 -0.14 2.24; H4 1.98 0.29 1.68; C5 1.63 -1.17 3.18; H6 0.78 -1.42 3.83; H7 1.94 -2.08 2.64; H8 2.47 -0.80 3.79; Si(s) -0.39 0.90 0.16"}, "run_times": ["a search for a fragment's poses with the learned potential PET-MAD (104 atoms): 1,566 s on 16 vCPUs (Intel Xeon).", "relaxations with a learned potential, and not DFT (104 atoms): 25 s on one shared H100.", "rev-vdW-DF2 relaxation of a slab, 6 runs (96 to 104 atoms): 34 to 808 s each on 16 vCPUs (AMD EPYC, Intel Xeon).", "rev-vdW-DF2 single point on a slab, with a search for lower electronic states, 3 runs (96 to 104 atoms): 30 to 547 s each on 16 vCPUs (AMD EPYC, Intel Xeon).", "r²SCAN+rVV10 single point on a slab, with a search for lower electronic states, 2 runs (96 to 104 atoms): 138 to 158 s each on 16 vCPUs (AMD EPYC).", "optB88-vdW single point on a slab, with a search for lower electronic states, 2 runs (96 to 104 atoms): 26 to 40 s each on 16 vCPUs (AMD EPYC).", "RPBE single point on a slab, with a search for lower electronic states, 2 runs (96 to 104 atoms): 19 to 87 s each on 16 vCPUs (AMD EPYC, Intel Xeon).", "rev-vdW-DF2 force constants of an adsorbate by finite differences in the DFT code, 2 runs (104 atoms): 1,469 to 2,064 s each on 16 vCPUs (Intel Xeon)."]}